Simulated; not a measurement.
{"material": "amorphous Zr₀.₈Al₀.₂O₁.₉ on Ge", "family": "amorphous insulators on silicon, germanium and other cubic channels", "design": {"channel": "Ge", "host": "Zr", "guest": "Al", "share": 0.2, "nitrogen": 0}, "what": "one periodic stack of amorphous Zr₀.₈Al₀.₂O₁.₉ and Ge(001), with two interfaces", "formula": "Al8Zr32Ge88O92", "method": "A stack is periodic, with two abrupt interfaces on Ge(001), and has no native oxide, interlayer, hydrogen or fixed charge. The insulator has just enough extra anions to take the electrons of the faces' cut bonds. The insulator was melted and quenched between the faces by the learned potential PET-MAD, with every mass set to 25 u, under restraints that keep the channel whole, its back bonds free of anions, the anions apart and the film unpolarised. Then r²SCAN relaxed it for up to about eight steps at one k-point, with the channel's inner planes held, and lined up the two sides by the potentials at their atoms. The insulator's edges are medians over 6 cells of the glass alone, which PET-MAD quenched and r²SCAN relaxed. They are from PBE0 with 1/ε∞ of exact exchange, in one snapshot of PET-MAD's zero-point and 300 K vibrations. The channel's edges are HSE06's at r²SCAN's lattice, with the valence edge raised as spin–orbit coupling raises r²SCAN's. The code is our DFT code, but for the channel's lattice and spin–orbit shift and the glass's ε∞, which are VASP's.", "check_against_measurements": {"summary": "This method failed its check, against internal photoemission from one group on 12 channels and photoemission from seven groups on silicon. Between channels, a change in the insulator's conduction edge over the channel's valence edge was 0.68 eV off (root mean square), where 0.5 was allowed and predicting no change gives 0.70. A change of insulator was 0.69 eV off for electrons, against 0.64, and 0.87 for holes, against 0.92. Without silica, both were about twice as far off as predicting no change. Against internal photoemission, the conduction edges of insulators other than silica lay 0.5 eV too low on silicon, on average, and 0.5 eV too high on germanium. Barriers for holes were 0.7 eV too high on average, and Al₂O₃'s and HfO₂'s on silicon 0.9 to 2.3 eV too high. Nine of the alloy channels weren't compared, SiGe among them. The channel's gap, which the barrier for electrons subtracts, is unchecked, as are the density, the permittivity and the bonds.", "properties": {}}, "caveats": ["The potential feels no long-range field, and it sets where the ions near the interface end up, and so the interface's dipole. Melting eight pairs again in r²SCAN moved their mean barriers by up to 0.7 eV, and the standard errors leave that out.", "A stack has a gap if r²SCAN gives it over 0.3 eV at its one k-point. The others are averaged in, and the mean is unsound if they are the majority.", "By our own rule, a cell is partly crystallised if its cations' strongest Bragg peak is over half a perfect crystal's. Glassy ones have 0.15 to 0.4 of it, and some lie between.", "The hybrid's gaps of these glasses can miss those of real films by about 2 eV either way. Silica's is 9.9 eV against a measured 8.9 (Afanas'ev and Stesmans, 2000)."], "this_stack": {"electron_barrier_ev": 2.498, "hole_barrier_ev": 2.681, "r2scan_gap_at_one_k_point_ev": 0.973}, "mean_of_all_stacks": {"electron_barrier_ev": 2.214, "hole_barrier_ev": 2.964, "percent_with_a_gap": 90.0}, "partly_crystallised": false, "strongest_bragg_peak_of_the_cations": 0.274, "mean_atom_of_the_channel_faces": {"bonds_to_insulator_anions": 2.125, "bonds_to_insulator_cations": 0.062, "bonds_along_the_face": 0.0, "share_with_under_four_bonds": 0.0}, "largest_force_left_ev_angstrom": 0.084, "quench_ps": 13.8, "structure_from_learned_potential": {"lattice_angstrom": [[11.361, 0.0, 0.0], [0.0, 11.361, 0.0], [0.0, 0.0, 30.078]], "sites_fractional": [["Ge", 0.037, 0.0436, 0.4792], ["Ge", 0.2432, 0.2479, 0.4701], ["Ge", 0.0247, 0.4941, 0.475], ["Ge", 0.2467, 0.7369, 0.4694], ["Ge", 0.5083, 0.9971, 0.4624], ["Ge", 0.7784, 0.2698, 0.4665], ["Ge", 0.5175, 0.5154, 0.4715], ["Ge", 0.7407, 0.7299, 0.4798], ["Ge", 0.1319, 0.3769, 0.4211], ["Ge", 0.3785, 0.1288, 0.4236], ["Ge", 0.1342, 0.8905, 0.4294], ["Ge", 0.3839, 0.6285, 0.4232], ["Ge", 0.6298, 0.3789, 0.4242], ["Ge", 0.889, 0.1238, 0.4255], ["Ge", 0.6414, 0.8677, 0.4248], ["Ge", 0.8883, 0.6252, 0.4323], ["Ge", 0.0033, 0.2525, 0.3768], ["Ge", 0.2537, 0.004, 0.3776], ["Ge", 0.0033, 0.7577, 0.3824], ["Ge", 0.2562, 0.504, 0.3772], ["Ge", 0.5026, 0.2551, 0.3781], ["Ge", 0.758, 0.0009, 0.379], ["Ge", 0.5076, 0.7542, 0.3774], ["Ge", 0.7582, 0.508, 0.3798], ["Ge", 0.125, 0.125, 0.3305], ["Ge", 0.375, 0.375, 0.3305], ["Ge", 0.125, 0.625, 0.3305], ["Ge", 0.375, 0.875, 0.3305], ["Ge", 0.625, 0.125, 0.3305], ["Ge", 0.875, 0.375, 0.3305], ["Ge", 0.625, 0.625, 0.3305], ["Ge", 0.875, 0.875, 0.3305], ["Ge", 0.0, 0.0, 0.2833], ["Ge", 0.25, 0.25, 0.2833], ["Ge", 0.0, 0.5, 0.2833], ["Ge", 0.25, 0.75, 0.2833], ["Ge", 0.5, 0.0, 0.2833], ["Ge", 0.75, 0.25, 0.2833], ["Ge", 0.5, 0.5, 0.2833], ["Ge", 0.75, 0.75, 0.2833], ["Ge", 0.125, 0.375, 0.2361], ["Ge", 0.375, 0.125, 0.2361], ["Ge", 0.125, 0.875, 0.2361], ["Ge", 0.375, 0.625, 0.2361], ["Ge", 0.625, 0.375, 0.2361], ["Ge", 0.875, 0.125, 0.2361], ["Ge", 0.625, 0.875, 0.2361], ["Ge", 0.875, 0.625, 0.2361], ["Ge", 0.0, 0.25, 0.1889], ["Ge", 0.25, 0.0, 0.1889], ["Ge", 0.0, 0.75, 0.1889], ["Ge", 0.25, 0.5, 0.1889], ["Ge", 0.5, 0.25, 0.1889], ["Ge", 0.75, 0.0, 0.1889], ["Ge", 0.5, 0.75, 0.1889], ["Ge", 0.75, 0.5, 0.1889], ["Ge", 0.125, 0.125, 0.1416], ["Ge", 0.375, 0.375, 0.1416], ["Ge", 0.125, 0.625, 0.1416], ["Ge", 0.375, 0.875, 0.1416], ["Ge", 0.625, 0.125, 0.1416], ["Ge", 0.875, 0.375, 0.1416], ["Ge", 0.625, 0.625, 0.1416], ["Ge", 0.875, 0.875, 0.1416], ["Ge", 0.9924, 0.0081, 0.0957], ["Ge", 0.2527, 0.2514, 0.0906], ["Ge", 0.0001, 0.5, 0.0928], ["Ge", 0.2458, 0.7589, 0.0947], ["Ge", 0.494, 0.0075, 0.0896], ["Ge", 0.7505, 0.2491, 0.0926], ["Ge", 0.5015, 0.4981, 0.097], ["Ge", 0.7478, 0.7556, 0.0933], ["Ge", 0.1277, 0.3801, 0.0437], ["Ge", 0.3728, 0.1338, 0.0362], ["Ge", 0.1134, 0.8873, 0.0492], ["Ge", 0.3833, 0.6307, 0.0545], ["Ge", 0.6173, 0.3718, 0.0487], ["Ge", 0.8793, 0.1306, 0.0438], ["Ge", 0.6267, 0.8844, 0.0439], ["Ge", 0.8783, 0.6333, 0.0474], ["Ge", 0.0255, 0.2346, 0.996], ["Ge", 0.2179, 0.0138, 0.9954], ["Ge", 0.9854, 0.7719, 0.9983], ["Ge", 0.2318, 0.5483, 0.0079], ["Ge", 0.4995, 0.279, 0.9894], ["Ge", 0.7681, 0.9928, 0.9946], ["Ge", 0.5192, 0.7295, 0.0038], ["Ge", 0.7343, 0.5146, 0.0074], ["O", 0.7541, 0.9802, 0.5739], ["Al", 0.3831, 0.3807, 0.8127], ["O", 0.9786, 0.9633, 0.5223], ["O", 0.9694, 0.2771, 0.5748], ["O", 0.2373, 0.9152, 0.9508], ["O", 0.3588, 0.5222, 0.8336], ["O", 0.7653, 0.7696, 0.536], ["Zr", 0.3826, 0.4942, 0.9045], ["O", 0.1474, 0.6143, 0.4832], ["O", 0.8931, 0.487, 0.7774], ["O", 0.0024, 0.0354, 0.6201], ["O", 0.6333, 0.4393, 0.7807], ["O", 0.1238, 0.1271, 0.9739], ["O", 0.5441, 0.5972, 0.8845], ["O", 0.0665, 0.2805, 0.7564], ["O", 0.7749, 0.4749, 0.5595], ["Zr", 0.1112, 0.3814, 0.8556], ["Zr", 0.3964, 0.866, 0.5553], ["O", 0.4777, 0.9497, 0.8746], ["Al", 0.8691, 0.3764, 0.9162], ["O", 0.7547, 0.2407, 0.5245], ["Zr", 0.2558, 0.232, 0.6581], ["Zr", 0.6494, 0.1169, 0.5612], ["O", 0.7574, 0.0342, 0.9361], ["O", 0.1411, 0.7739, 0.8674], ["O", 0.9668, 0.9502, 0.8765], ["O", 0.0661, 0.4528, 0.532], ["Al", 0.1166, 0.3045, 0.55], ["O", 0.1462, 0.6799, 0.0021], ["Zr", 0.5832, 0.6481, 0.6809], ["O", 0.5349, 0.7478, 0.5609], ["O", 0.3263, 0.6839, 0.8874], ["O", 0.3072, 0.6342, 0.7578], ["O", 0.0755, 0.2388, 0.6643], ["Zr", 0.677, 0.133, 0.7301], ["Zr", 0.2398, 0.6625, 0.8243], ["O", 0.6668, 0.2982, 0.7006], ["O", 0.4832, 0.4756, 0.5268], ["Zr", 0.7995, 0.8532, 0.7819], ["O", 0.9161, 0.9902, 0.7884], ["O", 0.846, 0.8281, 0.7191], ["O", 0.3002, 0.0687, 0.6449], ["Zr", 0.4129, 0.7956, 0.7622], ["O", 0.7864, 0.4779, 0.9516], ["O", 0.2172, 0.2862, 0.5944], ["O", 0.4318, 0.77, 0.9587], ["Zr", 0.599, 0.5969, 0.8115], ["O", 0.6668, 0.9706, 0.761], ["O", 0.9577, 0.7613, 0.8055], ["Zr", 0.1429, 0.6361, 0.5556], ["O", 0.3965, 0.3294, 0.6471], ["O", 0.1274, 0.0492, 0.7928], ["O", 0.4784, 0.7445, 0.8234], ["O", 0.7242, 0.9147, 0.8445], ["Zr", 0.5792, 0.2901, 0.6411], ["O", 0.1158, 0.1788, 0.5017], ["Al", 0.8569, 0.3541, 0.5452], ["O", 0.9779, 0.6798, 0.5403], ["O", 0.5903, 0.0814, 0.4996], ["Zr", 0.9298, 0.927, 0.6779], ["O", 0.1069, 0.9445, 0.6972], ["Zr", 0.0623, 0.8948, 0.8258], ["Zr", 0.2318, 0.9933, 0.7432], ["Zr", 0.4868, 0.7893, 0.893], ["O", 0.456, 0.3899, 0.9522], ["O", 0.2763, 0.3301, 0.5179], ["O", 0.3362, 0.852, 0.6195], ["Zr", 0.9314, 0.8353, 0.5655], ["O", 0.6352, 0.6123, 0.4913], ["O", 0.855, 0.8326, 0.6263], ["Zr", 0.3736, 0.3926, 0.5781], ["O", 0.8545, 0.868, 0.9771], ["O", 0.6554, 0.7852, 0.9172], ["O", 0.2749, 0.7412, 0.5284], ["O", 0.2657, 0.1689, 0.726], ["Zr", 0.6578, 0.3012, 0.8298], ["O", 0.2257, 0.8313, 0.7873], ["Zr", 0.1821, 0.9504, 0.613], ["O", 0.4116, 0.898, 0.4881], ["Zr", 0.631, 0.5646, 0.5662], ["O", 0.6277, 0.6178, 0.9817], ["O", 0.2777, 0.571, 0.9524], ["O", 0.0223, 0.7639, 0.9418], ["O", 0.1956, 0.4108, 0.7074], ["O", 0.7445, 0.6848, 0.8025], ["O", 0.7613, 0.2851, 0.8921], ["Al", 0.0461, 0.3496, 0.7045], ["O", 0.0092, 0.2354, 0.8488], ["Al", 0.3311, 0.5105, 0.7218], ["O", 0.249, 0.9827, 0.5565], ["O", 0.4321, 0.5648, 0.6832], ["Al", 0.6843, 0.1625, 0.9158], ["O", 0.5801, 0.8344, 0.6608], ["O", 0.2663, 0.526, 0.5836], ["O", 0.8937, 0.3717, 0.4858], ["Zr", 0.5663, 0.0124, 0.8212], ["O", 0.7419, 0.2229, 0.6134], ["O", 0.8023, 0.2359, 0.7763], ["Zr", 0.2004, 0.7494, 0.9339], ["O", 0.5153, 0.22, 0.5834], ["O", 0.3733, 0.3859, 0.7543], ["O", 0.3614, 0.8928, 0.7074], ["Al", 0.2305, 0.2995, 0.7557], ["Zr", 0.6633, 0.8357, 0.5981], ["O", 0.6749, 0.6587, 0.6193], ["O", 0.6194, 0.1421, 0.864], ["Zr", 0.9048, 0.5905, 0.8297], ["Zr", 0.9685, 0.163, 0.7937], ["O", 0.4204, 0.9689, 0.7835], ["O", 0.8481, 0.6967, 0.8872], ["O", 0.9549, 0.4613, 0.8794], ["O", 0.2376, 0.3952, 0.8978], ["O", 0.6047, 0.1917, 0.9635], ["Zr", 0.7072, 0.6121, 0.9119], ["O", 0.5498, 0.4482, 0.6071], ["O", 0.5793, 0.1791, 0.7837], ["O", 0.0993, 0.794, 0.5948], ["O", 0.7323, 0.5089, 0.8547], ["O", 0.5572, 0.6983, 0.7463], ["Zr", 0.9151, 0.1904, 0.6362], ["Zr", 0.8261, 0.8751, 0.9005], ["O", 0.963, 0.2983, 0.95], ["O", 0.9014, 0.3598, 0.6868], ["O", 0.7148, 0.5513, 0.6999], ["O", 0.5556, 0.1082, 0.6767], ["O", 0.843, 0.0847, 0.6883], ["O", 0.244, 0.3079, 0.8141], ["Zr", 0.7771, 0.4212, 0.7333], ["Zr", 0.4552, 0.9639, 0.6566], ["O", 0.1052, 0.5475, 0.8243], ["O", 0.4987, 0.3538, 0.8497], ["O", 0.5271, 0.9714, 0.5891]]}, "structure_after_r2scan": {"lattice_angstrom": [[11.361, 0.0, 0.0], [0.0, 11.361, 0.0], [0.0, 0.0, 30.078]], "sites_fractional": [["Ge", 0.0306, 0.0328, 0.4783], ["Ge", 0.2358, 0.2395, 0.4693], ["Ge", 0.016, 0.4856, 0.4747], ["Ge", 0.2394, 0.7277, 0.4687], ["Ge", 0.5014, 0.9886, 0.4619], ["Ge", 0.7733, 0.2621, 0.4658], ["Ge", 0.5123, 0.5067, 0.4712], ["Ge", 0.7321, 0.7209, 0.4791], ["Ge", 0.1267, 0.3712, 0.4211], ["Ge", 0.3749, 0.1232, 0.4237], ["Ge", 0.1313, 0.8842, 0.4295], ["Ge", 0.3801, 0.6228, 0.4238], ["Ge", 0.6255, 0.3725, 0.4244], ["Ge", 0.8842, 0.1172, 0.4253], ["Ge", 0.6361, 0.8621, 0.4246], ["Ge", 0.8829, 0.6206, 0.4331], ["Ge", 0.9988, 0.2476, 0.3763], ["Ge", 0.2498, 0.9995, 0.3772], ["Ge", 0.9994, 0.7536, 0.3821], ["Ge", 0.2522, 0.4996, 0.3769], ["Ge", 0.4987, 0.2508, 0.3775], ["Ge", 0.7533, 0.9963, 0.3782], ["Ge", 0.5029, 0.7492, 0.3769], ["Ge", 0.7546, 0.5045, 0.3799], ["Ge", 0.125, 0.125, 0.3305], ["Ge", 0.375, 0.375, 0.3305], ["Ge", 0.125, 0.625, 0.3305], ["Ge", 0.375, 0.875, 0.3305], ["Ge", 0.625, 0.125, 0.3305], ["Ge", 0.875, 0.375, 0.3305], ["Ge", 0.625, 0.625, 0.3305], ["Ge", 0.875, 0.875, 0.3305], ["Ge", 0.0, 0.0, 0.2833], ["Ge", 0.25, 0.25, 0.2833], ["Ge", 0.0, 0.5, 0.2833], ["Ge", 0.25, 0.75, 0.2833], ["Ge", 0.5, 0.0, 0.2833], ["Ge", 0.75, 0.25, 0.2833], ["Ge", 0.5, 0.5, 0.2833], ["Ge", 0.75, 0.75, 0.2833], ["Ge", 0.125, 0.375, 0.2361], ["Ge", 0.375, 0.125, 0.2361], ["Ge", 0.125, 0.875, 0.2361], ["Ge", 0.375, 0.625, 0.2361], ["Ge", 0.625, 0.375, 0.2361], ["Ge", 0.875, 0.125, 0.2361], ["Ge", 0.625, 0.875, 0.2361], ["Ge", 0.875, 0.625, 0.2361], ["Ge", 0.0, 0.25, 0.1889], ["Ge", 0.25, 0.0, 0.1889], ["Ge", 0.0, 0.75, 0.1889], ["Ge", 0.25, 0.5, 0.1889], ["Ge", 0.5, 0.25, 0.1889], ["Ge", 0.75, 0.0, 0.1889], ["Ge", 0.5, 0.75, 0.1889], ["Ge", 0.75, 0.5, 0.1889], ["Ge", 0.125, 0.125, 0.1416], ["Ge", 0.375, 0.375, 0.1416], ["Ge", 0.125, 0.625, 0.1416], ["Ge", 0.375, 0.875, 0.1416], ["Ge", 0.625, 0.125, 0.1416], ["Ge", 0.875, 0.375, 0.1416], ["Ge", 0.625, 0.625, 0.1416], ["Ge", 0.875, 0.875, 0.1416], ["Ge", 0.9927, 0.0063, 0.0959], ["Ge", 0.2503, 0.2508, 0.0914], ["Ge", 0.9981, 0.5, 0.0935], ["Ge", 0.2458, 0.7564, 0.095], ["Ge", 0.4935, 0.0065, 0.09], ["Ge", 0.7496, 0.2475, 0.0933], ["Ge", 0.5031, 0.4963, 0.0978], ["Ge", 0.746, 0.7551, 0.0933], ["Ge", 0.1215, 0.3759, 0.0444], ["Ge", 0.3668, 0.1292, 0.0373], ["Ge", 0.1101, 0.8799, 0.05], ["Ge", 0.3807, 0.624, 0.055], ["Ge", 0.6144, 0.3667, 0.0489], ["Ge", 0.8736, 0.1247, 0.0441], ["Ge", 0.6194, 0.8782, 0.0429], ["Ge", 0.8735, 0.629, 0.0472], ["Ge", 0.0179, 0.2291, 0.9974], ["Ge", 0.2107, 0.0077, 0.9973], ["Ge", 0.9802, 0.7667, 0.9992], ["Ge", 0.2279, 0.5418, 0.0097], ["Ge", 0.4927, 0.2721, 0.9915], ["Ge", 0.7649, 0.9823, 0.9956], ["Ge", 0.5111, 0.7218, 0.0033], ["Ge", 0.7283, 0.5095, 0.0084], ["O", 0.7455, 0.9703, 0.5749], ["Al", 0.3687, 0.3688, 0.8129], ["O", 0.9737, 0.9547, 0.5226], ["O", 0.9625, 0.2658, 0.5742], ["O", 0.2285, 0.9074, 0.9531], ["O", 0.3441, 0.5092, 0.8345], ["O", 0.7559, 0.7635, 0.5352], ["Zr", 0.3691, 0.4805, 0.9052], ["O", 0.1406, 0.6051, 0.4827], ["O", 0.8794, 0.4763, 0.7776], ["O", 0.9925, 0.0216, 0.6202], ["O", 0.6215, 0.425, 0.7815], ["O", 0.1166, 0.121, 0.9764], ["O", 0.5311, 0.5848, 0.8843], ["O", 0.0535, 0.2675, 0.7554], ["O", 0.7643, 0.4606, 0.561], ["Zr", 0.0979, 0.3693, 0.8561], ["Zr", 0.3897, 0.8563, 0.5543], ["O", 0.4631, 0.9358, 0.8744], ["Al", 0.8561, 0.3643, 0.9171], ["O", 0.7487, 0.2287, 0.5237], ["Zr", 0.2454, 0.2202, 0.6579], ["Zr", 0.6415, 0.107, 0.5608], ["O", 0.7439, 0.0219, 0.9374], ["O", 0.1346, 0.7678, 0.8683], ["O", 0.9509, 0.9349, 0.8777], ["O", 0.0578, 0.4448, 0.5319], ["Al", 0.1095, 0.2959, 0.5492], ["O", 0.1495, 0.6774, 0.0058], ["Zr", 0.568, 0.6335, 0.6796], ["O", 0.5262, 0.7366, 0.5613], ["O", 0.315, 0.6704, 0.8882], ["O", 0.2921, 0.6204, 0.7581], ["O", 0.0644, 0.2267, 0.6635], ["Zr", 0.6632, 0.1191, 0.7297], ["Zr", 0.2265, 0.6518, 0.8254], ["O", 0.6542, 0.284, 0.701], ["O", 0.4755, 0.4647, 0.5263], ["Zr", 0.7859, 0.8416, 0.7813], ["O", 0.8995, 0.9796, 0.7899], ["O", 0.8337, 0.817, 0.719], ["O", 0.2878, 0.0567, 0.6446], ["Zr", 0.3965, 0.7789, 0.7611], ["O", 0.7758, 0.4682, 0.9525], ["O", 0.208, 0.2765, 0.5945], ["O", 0.4189, 0.7557, 0.9585], ["Zr", 0.5863, 0.5839, 0.8107], ["O", 0.6506, 0.9565, 0.761], ["O", 0.9438, 0.7498, 0.8066], ["Zr", 0.1334, 0.6271, 0.5545], ["O", 0.3869, 0.317, 0.6473], ["O", 0.1133, 0.0363, 0.7937], ["O", 0.4631, 0.7312, 0.8226], ["O", 0.7059, 0.9005, 0.8444], ["Zr", 0.569, 0.2808, 0.6408], ["O", 0.1085, 0.1687, 0.4998], ["Al", 0.8483, 0.3423, 0.5454], ["O", 0.9685, 0.672, 0.5384], ["O", 0.5819, 0.0714, 0.5002], ["Zr", 0.9202, 0.9147, 0.6779], ["O", 0.0933, 0.9331, 0.6994], ["Zr", 0.0487, 0.8829, 0.827], ["Zr", 0.2206, 0.982, 0.7445], ["Zr", 0.4738, 0.7751, 0.8922], ["O", 0.4461, 0.3827, 0.9544], ["O", 0.2654, 0.3195, 0.5182], ["O", 0.3255, 0.8409, 0.6182], ["Zr", 0.9207, 0.8263, 0.5645], ["O", 0.6304, 0.6016, 0.492], ["O", 0.8453, 0.8196, 0.6258], ["Zr", 0.3634, 0.3834, 0.5778], ["O", 0.851, 0.8587, 0.9771], ["O", 0.6405, 0.7719, 0.9186], ["O", 0.2662, 0.7332, 0.5277], ["O", 0.2534, 0.157, 0.7261], ["Zr", 0.6444, 0.2868, 0.8302], ["O", 0.2118, 0.8175, 0.7871], ["Zr", 0.172, 0.9401, 0.6104], ["O", 0.4065, 0.8878, 0.4878], ["Zr", 0.622, 0.5531, 0.5661], ["O", 0.6203, 0.6107, 0.983], ["O", 0.2633, 0.557, 0.9529], ["O", 0.0185, 0.742, 0.9437], ["O", 0.1828, 0.3986, 0.707], ["O", 0.7303, 0.6742, 0.8027], ["O", 0.7465, 0.2738, 0.8935], ["Al", 0.034, 0.3367, 0.7034], ["O", 0.9944, 0.225, 0.8478], ["Al", 0.3165, 0.4983, 0.7216], ["O", 0.2423, 0.974, 0.555], ["O", 0.4143, 0.5548, 0.6825], ["Al", 0.6703, 0.1502, 0.9167], ["O", 0.5669, 0.8207, 0.6606], ["O", 0.2567, 0.5159, 0.5831], ["O", 0.8857, 0.3653, 0.4864], ["Zr", 0.5486, 0.9999, 0.8206], ["O", 0.733, 0.2126, 0.6134], ["O", 0.7877, 0.225, 0.7767], ["Zr", 0.1951, 0.74, 0.9362], ["O", 0.5075, 0.2101, 0.5834], ["O", 0.3596, 0.3751, 0.7546], ["O", 0.349, 0.8803, 0.7072], ["Al", 0.217, 0.2876, 0.7554], ["Zr", 0.6542, 0.8246, 0.5984], ["O", 0.6657, 0.6473, 0.6192], ["O", 0.6076, 0.1278, 0.8645], ["Zr", 0.891, 0.5782, 0.8301], ["Zr", 0.9545, 0.1515, 0.7928], ["O", 0.4022, 0.9556, 0.7834], ["O", 0.8338, 0.6861, 0.8882], ["O", 0.9409, 0.4482, 0.8798], ["O", 0.2256, 0.38, 0.8982], ["O", 0.5937, 0.181, 0.9648], ["Zr", 0.694, 0.5992, 0.9122], ["O", 0.5378, 0.4403, 0.608], ["O", 0.5656, 0.165, 0.7838], ["O", 0.0892, 0.7844, 0.5938], ["O", 0.7203, 0.4978, 0.8549], ["O", 0.5419, 0.6815, 0.7457], ["Zr", 0.905, 0.1776, 0.6355], ["Zr", 0.8059, 0.8644, 0.8996], ["O", 0.9521, 0.2883, 0.9508], ["O", 0.8891, 0.3474, 0.6869], ["O", 0.6967, 0.534, 0.6996], ["O", 0.5442, 0.0944, 0.6767], ["O", 0.833, 0.0725, 0.6882], ["O", 0.2295, 0.296, 0.8139], ["Zr", 0.7646, 0.4071, 0.7334], ["Zr", 0.4425, 0.9509, 0.6561], ["O", 0.0913, 0.5375, 0.8262], ["O", 0.4844, 0.3396, 0.8497], ["O", 0.5182, 0.9607, 0.5893]]}, "definitions": "The barrier for holes is the channel's valence edge less the insulator's, and that for electrons is the insulator's conduction edge less the channel's. By our own rule, the glass's valence edge passes over one filled level for every 20 anions, which in oxides usually puts it 0.2 to 0.7 eV under the highest, and with nitrogen can put it further. Its conduction edge passes over up to as many empty levels that are spread over fewer than ten atoms.", "run_times": ["r²SCAN and HSE06 on the channel's crystal in our DFT code (8 atoms): 44 s on 16 vCPUs (Intel Xeon).", "melt, quench and vibrations of the glass with PET-MAD, 6 runs (116 atoms): 927 to 3,151 s each on 4 vCPUs (AMD EPYC, Intel Xeon).", "r²SCAN relaxation of the glass in our DFT code, 6 runs (116 atoms): 116 to 660 s each on 16 vCPUs (AMD EPYC, Intel Xeon).", "levels of the glass in our DFT code, once with HSE06 and twice with dielectric-dependent PBE0, 6 runs (116 atoms): 345 to 671 s each on 16 vCPUs (AMD EPYC, Intel Xeon).", "melt and quench of the insulator on the channel with PET-MAD, 10 runs (220 atoms): 418 to 1,483 s each on 16 vCPUs (AMD EPYC, Intel Xeon).", "r²SCAN relaxation of the stack in our DFT code, 10 runs (220 atoms): 241 to 523 s each on 16 vCPUs (Intel Xeon)."]}